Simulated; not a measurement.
{"formula": "CaLa8Ru4", "space_group": "C2/m", "property": "relaxed structure and formation energy", "method": {"name": "r²SCAN", "program": "dft", "known_error": "On alloys and other crystals with few anions or none in our tests, it missed measured formation enthalpies by 0.05 eV per atom and volumes by 1.5% on average. Its competing phases and elements may have used any of our builds. Put on one zero, their energies agreed within 0.13 meV per atom in nine of ten, but about one magnetic run in fifty ended in another state."}, "notes": ["A learned potential took the relaxation's first steps, and DFT finished it. No distortion of lower symmetry was looked for, except any that an order of spins or orbitals brings, so the crystal may be unstable against one.", "The hull is built from a list of measured and predicted phases of these elements, in the same method. Most of those were relaxed by a learned potential and then loosely by DFT, which in a few left the potential's cell as it was.", "In our tests the cohesive energies of 22 transition metals missed by 0.4 eV per atom on average, and a compound carries its elements' errors in proportion.", "The states at the Fermi level are averaged over about 0.1 eV.", "A label such as La1 counts that element's sites, in the structure's order.", "The formation energy is relative to fcc Ca, double hcp La and hcp Ru.", "Our list of phases has no other structure of this formula, so none was compared."], "structure": {"cell": {"a": 19.313, "b": 4.293, "c": 13.851, "beta": 132.89}, "sites": [["Ca", "2a", 0, 0, 0], ["La", "4i", 0.041, 0, 0.6989], ["La", "4i", 0.3054, 0, 0.9541], ["La", "4i", 0.3238, 0, 0.3825], ["La", "4i", 0.37, 0, 0.6874], ["Ru", "4i", 0.1726, 0, 0.4664], ["Ru", "4i", 0.3354, 0, 0.1912]], "relaxed_in": "r²SCAN", "before_relaxation": {"source": "a calculated one from the Alexandria database", "space_group": "C2/m", "cell": {"a": 19.198, "b": 4.311, "c": 13.821, "beta": 132.94}, "sites": [["Ca", "2a", 0, 0, 0], ["La", "4i", 0.0404, 0, 0.6955], ["La", "4i", 0.308, 0, 0.9566], ["La", "4i", 0.3223, 0, 0.3833], ["La", "4i", 0.3729, 0, 0.6939], ["Ru", "4i", 0.1723, 0, 0.4652], ["Ru", "4i", 0.3329, 0, 0.1888]]}}, "values": {"formation_energy_eV_per_atom": -0.227, "energy_above_hull_meV_per_atom": 67, "cohesive_energy_eV_per_atom": 4.74, "band_gap_eV": 0.0, "states_at_fermi_level_per_eV_per_atom": 0.74, "unenhanced_sommerfeld_coefficient_mJ_per_K2_per_mol_of_atoms": 1.74, "density_g_per_cm3": 6.14, "volume_Å3_per_atom": 32.36, "magnetic_order": "none", "dimensions_of_bonding": 3, "is_polar": false, "nearest_neighbours_Å": {"La–Ru": 2.73, "Ca–La": 3.86}, "neighbours": {"Ca": "8 La (4 at 3.86 and 4 at 3.98 Å) and 2 Ca at 4.29 Å", "La1": "3 Ru (2 at 2.77 and 1 at 3.07 Å) and 3 La (1 at 3.74 and 2 at 3.85 Å)", "La2": "3 Ru (1 at 2.92 and 2 at 2.93 Å), 3 La (1 at 3.74 and 2 at 3.81 Å) and 2 Ca at 3.98 Å", "La3": "3 Ru (1 at 2.81 and 2 at 2.97 Å) and 3 La (1 at 3.67 and 2 at 3.82 Å) [1 more Ru at 3.81 Å]", "La4": "3 Ru (2 at 2.73 and 1 at 2.83 Å), 5 La (1 at 3.67, 2 at 3.82 and 2 at 3.85 Å) and 2 Ca at 3.86 Å", "Ru1": "6 La at 2.73 to 3.07 Å and 2 Ru at 3.26 Å", "Ru2": "6 La at 2.77 to 2.93 Å [octahedron, angles 81 to 102°]"}, "lowest_mixture_of_other_formulas": [{"formula": "La2Ru", "space_group": "Pnma", "share_of_atoms": 0.923, "formation_energy_eV_per_atom": -0.319, "structure_is_from": "OQMD"}, {"formula": "Ca", "share_of_atoms": 0.077}], "energy_above_that_mixture_meV_per_atom": 67}, "notes_on_the_results": {"notes": ["No lower state came from starting with parallel spins."]}, "run_times": {"relaxation_and_ground_state": ["The learned potential PET-MAD, first guess at the structure, which DFT may not use (13 atoms): 10 s on 4 vCPUs (Intel Xeon).", "r²SCAN single point, 2 runs (13 atoms): 24 s (81 k-points, light settings) and 66 s (24 k-points, spin-polarised) on 4 vCPUs (AMD EPYC).", "r²SCAN single point, 3 runs (13 atoms): from 12 s to 37 s (both of those: 81 k-points, spin-polarised, light settings) on 16 vCPUs, summing to 74 s.", "r²SCAN relaxation (13 atoms, 96 k-points, 7 steps): 26 s on 16 vCPUs (AMD EPYC).", "r²SCAN single point with band energies (13 atoms, 120 k-points, bands at 168 k-points): 25 s on 16 vCPUs (AMD EPYC).", "Together these used 40 vCPU-minutes."]}}